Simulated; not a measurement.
{"formula": "Na6CrCl8", "space_group": "I4/mmm", "property": "magnetic ground state among collinear orders", "method": {"name": "r²SCAN+U (U = 1 eV on Cr)", "program": "dft", "known_error": "On oxides and halides with a U in our tests, it told rightly whether a magnet has a net moment or is an antiferromagnet in 158 of 184, missed measured ordered moments by 0.3 μB on average, and gave an order to 10 of 11 that really have none. Its competing phases and elements may have used any of our builds. Put on one zero, their energies agreed within 0.13 meV per atom in nine of ten, but about one magnetic run in fifty ended in another state."}, "notes": ["The moments are spins alone, and a site's is that within a sphere whose radius is about 0.4 of its atom's shortest bond.", "In our tests on five chlorides and bromides, the gap in r²SCAN with a U was up to 1.5 eV too narrow.", "With a U, an order of the d orbitals can distort a crystal far more than it really does."], "caution": "Some of these results are doubtful; see the notes after them.", "values": {"magnetic_order": "ferromagnetic", "kind_of_order_is_decided_in_this_method": false, "net_moment_μB_per_formula_unit": 4.0, "magnetisation_T": 0.13, "site_moments_μB": {"Cr": 3.5}, "list_of_orders": [{"order": "parallel spins", "energy_meV_per_magnetic_atom": 0}, {"order": "spins opposed in all of the Cr–Cr pairs at 7.85 Å and half at 7.91 Å", "energy_meV_per_magnetic_atom": 0.2}, {"order": "spins opposed in half of the Cr–Cr pairs at 7.85 Å and half at 7.91 Å", "energy_meV_per_magnetic_atom": 0.2}, {"order": "spins opposed in none of the Cr–Cr pairs at 7.85 Å and all at 7.91 Å", "energy_meV_per_magnetic_atom": 0.6}]}, "structure": {"cell": {"a": 7.851, "c": 11.262}, "sites": [["Na", "4c", 0, 0.5, 0], ["Na", "8f", 0.25, 0.25, 0.25], ["Cr", "2a", 0, 0, 0], ["Cl", "4d", 0, 0.5, 0.25], ["Cl", "4e", 0, 0, 0.2486], ["Cl", "8h", 0.2201, 0.2201, 0]], "relaxed_in": "r²SCAN+U (U = 1 eV on Cr)", "starting_structure": "a calculated one, made by putting other elements into a structure from the Materials Project or the Crystallography Open Database and relaxing it with the learned potential PET-OMat"}, "ground_state": {"method": "r²SCAN+U", "program": "dft", "energy_above_hull_meV_per_atom": 2}, "notes_on_the_results": {"notes": ["By their coarse meshes of k-points, the list's energies can be several meV off.", "The crystal's relaxation began in space group Fm-3m with 15 atoms in the primitive cell, and didn't keep that symmetry.", "The magnetic order is undecided, since the lowest states are too close to rank with confidence. One of them has opposed spins and no net moment, and the values are for another. The spins lie 7.9 Å or more apart and hardly couple, so they would be paramagnetic at all but the lowest temperatures.", "This is the lowest state found from four collinear starts. The list's distances and energies, per Cr, are from rougher runs with fewer k-points, on the structure relaxed from parallel spins. With the full k-points, and relaxed only where that promised a gain, the best other state lies 0.2 meV per Cr higher. The gap depends on the order: in r²SCAN+U and on the same k-points, another state, with opposed spins and no net moment, has a gap that is 0.13 eV wider.", "The electrons with a U may settle in several states, and this is the lowest that a search found in this cell. The orbitals with a U have less symmetry than the starting structure, and the atoms were free to follow. A run that starts from free atoms' orbitals, with high parallel spins, ends instead in a metal. That lies 14 meV per atom above the lowest state that a search of the orbitals finds, with both on a starting guess that a learned potential had relaxed and DFT hadn't."]}}